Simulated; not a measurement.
{"formula": "K2RhS2", "space_group": "Immm", "property": "effective masses", "method": {"name": "r²SCAN without spin–orbit coupling or phonons, as the bare bands' conductivity masses, averaged over each edge's carriers at 300 K", "program": "The DFT code and BoltzTraP2 26.3.1", "known_error": "We have no test on magnets, whose masses depend strongly on the functional."}, "notes": ["A carrier's mass is the harmonic mean over directions.", "The distance to the next band is the least at one k-point, among the states within 0.1 eV of the edge.", "The masses are averaged over magnetic domains.", "The moments are held in their order, which a real crystal may have lost at 300 K. Another order, even of nearly the same energy, can halve or double a heavy mass.", "Values are capped at 50 mₑ. A heavier mass is only rough, and the interpolation's noise can make it far too light.", "The magnetic cell is 4 times as large as the crystal's primitive cell. That folds the bands, so the next band can be the same one, brought from another wavevector.", "The remaining notes are on the crystal's structure and ground state.", "r²SCAN can choose the wrong magnetic order, or give one to a crystal that really has none."], "caution": "Some of these results are doubtful; see the notes after them.", "values": {"electron_mass_mₑ": 1.4, "electron_masses_by_direction_mₑ": {"along a": 0.56, "along c": 4.8, "along b": 5.7}, "electron_density_of_states_mass_mₑ": 2.2, "effective_density_of_conduction_states_at_300_K_per_cm3": 8.2e+19, "distance_to_the_next_conduction_band_of_its_spin_eV": 0.16, "hole_mass_mₑ": 2.3, "hole_masses_by_direction_mₑ": {"along a": 0.82, "along c": 23, "along b": "over 50"}, "hole_density_of_states_mass_mₑ": 9.4, "effective_density_of_valence_states_at_300_K_per_cm3": 7.2e+20, "distance_to_the_next_valence_band_of_its_spin_eV": 0.02}, "structure": {"cell": {"a": 3.606, "b": 7.151, "c": 9.35}, "sites": [["K", "4i", 0, 0, 0.3125], ["Rh", "2b", 0, 0.5, 0.5], ["S", "4g", 0, 0.2111, 0]], "relaxed_in": "r²SCAN", "starting_structure": "a calculated one from the Alexandria database"}, "ground_state": {"method": "r²SCAN", "program": "dft", "energy_above_hull_meV_per_atom": 30, "magnetic_order": "antiferromagnetic"}, "notes_on_the_results": {"notes": ["Holes: 0.82 mₑ along a, 23.1 along c and 50 along b, with a harmonic mean of 2.35. Their density-of-states mass, with all bands and valleys, is 9.39 mₑ. At the edge's own wavevector, the next band of its spin lies 0.08 eV lower. Among the states within 0.1 eV of the edge, that vertical distance falls to about 0.02 eV.", "The gap of these bands, 0.28 eV, is well under HSE06's, 1.36, but HSE06 can overstate the gaps of such compounds, so either may be the nearer.", "The real crystal may be a metal, without these band edges.", "The remaining notes are on the crystal's structure and ground state.", "In its magnetic order, a distortion strains the crystal by up to 0.3% and shifts atoms by up to 0.01 Å, which is averaged out in the structure that is given.", "Calculated moments can open a gap as narrow as this crystal's in one that is really a metal, as r²SCAN's do in TaSe₂, though a real gap may also be wider.", "The ground state leaves out spin–orbit coupling, which is strong on Rh, and can change or remove the moments, and with them the order and any gap."]}, "run_times": {"this_property": ["r²SCAN single point with band energies, 7 runs (20 atoms, 288 k-points, spin-polarised): from 54 s (bands at 1 k-point) to 2.4 min (bands at 320 k-points) on 16 vCPUs, summing to 8.9 min.", "BoltzTraP2, band interpolation and Boltzmann transport (20 atoms, 14 bands, 596 irreducible k-points): 30 s on 4 vCPUs (Intel Xeon).", "Together these used 2.4 vCPU-hours."]}}